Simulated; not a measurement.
{"formula": "LiBa4U3O12", "space_group": "Im-3m", "property": "band gap", "method": {"name": "HSE06, without phonons or spin–orbit coupling", "program": "dft", "known_error": "We have no test on such magnets, and in our tests on four magnetic dioxides of actinides HSE06 missed the measured gap by 0.3 eV on average."}, "notes": ["Spin–orbit coupling, which is left out, splits a partly filled f shell, and may change this gap markedly.", "The remaining notes are on the crystal's structure and ground state.", "The ground state's moments on uranium are the spins alone, without the orbital moments that spin–orbit coupling brings. The real moments on uranium, and their order, may be quite different, or they may vanish.", "r²SCAN+U can choose the wrong magnetic order, or give one to a crystal that really has none."], "caution": "The crystal's structure or ground state is in some doubt; see the notes after the results.", "structure": {"cell": {"a": 8.721}, "sites": [["Li", "2a", 0, 0, 0], ["Ba", "8c", 0.25, 0.25, 0.25], ["U", "6b", 0, 0.5, 0.5], ["O", "12d", 0.25, 0, 0.5], ["O", "12e", 0.2665, 0, 0]], "relaxed_in": "r²SCAN+U (U = 1 eV on uranium)", "starting_structure": "a calculated one from the Alexandria database"}, "values": {"band_gap_eV": 3.81, "gap_type": null, "least_direct_gap_eV": null, "band_gap_with_spin_orbit_eV": null, "sizes_of_the_largest_moments_within_atomic_spheres_μB": {"U": 0.83}}, "ground_state": {"method": "r²SCAN+U", "program": "dft", "energy_above_hull_meV_per_atom": 8, "band_gap_eV": 2.53, "band_gap_with_spin_orbit_eV": 2.06, "magnetic_order": "antiferromagnetic"}, "notes_on_the_results": {"notes": ["Whether the gap is direct is left open, since the calculated cell, of 40 atoms, is nearly 8 copies of a smaller one, whose bands it folds together.", "HSE06 with spin–orbit coupling isn't set up here for magnets. The change that the coupling makes in r²SCAN+U would leave a gap of 3.34 eV, but what it does to this partly filled shell there needn't hold in HSE06.", "The remaining notes are on the crystal's structure and ground state.", "The crystal lies 8 meV per atom above another structure of this formula, one built by analogy with a form of LiBa₄Ta₃O₁₂, in space group P6_3mc.", "One compound that might be among its lowest competing phases, Ba₁₇U₁₁O₄₂ (from the Materials Project, space group P-1, with 70 atoms in its primitive cell), went uncalculated, so the energy above the hull may be too low.", "The ground state's band edges weren't searched for again with spin–orbit coupling, so its gap with that may be too wide."]}, "run_times": {"this_property": ["HSE06 single point with band energies, 2 runs (40 atoms, 3×3×3 k-mesh, bands at 3 k-points, spin-polarised): 7.2 to 8.6 min each on 32 vCPUs (Intel Xeon).", "PBEsol+U single point, 2 runs (40 atoms, 4 k-points, spin-polarised): 28 to 33 s each on 4 vCPUs (Intel Xeon).", "PBEsol+U search for the lowest filling of the orbitals (40 atoms, 4 k-points, spin-polarised, light settings): 31 s on 4 vCPUs (Intel Xeon).", "Together these used 8.5 vCPU-hours."]}}